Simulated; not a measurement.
{"formula": "SrCdAsF", "space_group": "P4/nmm", "property": "spin–orbit splittings at the band edges", "method": {"name": "r²SCAN with spin–orbit coupling", "program": "dft", "known_error": "In our tests on 11 semiconductors with no atom heavier than tellurium, r²SCAN's split-off energies were typically 5% under the measured ones (in Carrier and Wei, arXiv:cond-mat/0403409), while its gaps are usually too narrow, and its spin splittings have had only one test against measurement (Sakano et al., arXiv:1205.3005)."}, "notes": ["The bands, and so the gap, were made self-consistent with spin–orbit coupling, with no atom moved.", "The crystal has an inversion, which with time reversal keeps every level twofold, so no band's spins are split.", "The remaining notes are on the crystal's structure and ground state.", "The gap in r²SCAN is typically 20 to 30% too narrow, by our tests."], "structure": {"origin_choice": 2, "cell": {"a": 4.29, "c": 9.2}, "sites": [["Sr", "2c", 0.25, 0.25, 0.358], ["Cd", "2a", 0.75, 0.25, 0], ["As", "2c", 0.25, 0.25, 0.8098], ["F", "2b", 0.75, 0.25, 0.5]], "relaxed_in": "r²SCAN", "starting_structure": "a calculated one, made by putting other elements into a structure from the Materials Project or the Crystallography Open Database and relaxing it with the learned potential PET-OMat"}, "values": {"r²SCAN_gap_without_the_coupling_eV": 1.38, "r²SCAN_gap_with_the_coupling_eV": 1.3, "valence_top_at": "Γ", "conduction_bottom_at": "Γ", "valence_spin_splitting_meV": 0, "valence_spin_splitting_coefficient_α_eV_Å": 0, "conduction_spin_splitting_meV": 0, "conduction_spin_splitting_coefficient_α_eV_Å": 0}, "ground_state": {"method": "r²SCAN", "program": "dft", "energy_above_hull_meV_per_atom": 25, "magnetic_order": "none"}, "notes_on_the_results": {"notes": ["Without the coupling, neither edge is a threefold level that lies clear of the other bands, so no split-off energy is given."]}, "run_times": {"this_property": ["r²SCAN+SOC single point with band energies (8 atoms, 64 k-points, with a search for the band edges over many further k-points): 8 s on 16 vCPUs (Intel Xeon)."]}}